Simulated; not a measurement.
{"formula": "SrGaSn", "space_group": "P6_3/mmc", "property": "Mössbauer parameters", "of": {"nucleus": "119Sn"}, "method": {"name": "r²SCAN", "program": "dft", "known_error": "In our tests its isomer shifts missed 27 measured ones by 0.12 mm/s on average, and its splittings were typically a quarter off, and too large for tin(II)."}, "notes": ["The parameters are for atoms at rest. Velocities are for the γ ray of 23.87 keV. The splitting has the sign of eQVzz, for the excited level's tabulated quadrupole moment Q of −132 mb (Stone, IAEA, INDC(NDS)-0833, 2021).", "The isomer shift is against CaSnO₃ or SnO₂, from the density at the nucleus by a straight line that is fitted to the measured shifts of 27 sites. How well it ranks similar crystals hasn't been tested.", "Spin–orbit coupling is left out, which can move the gradients at and beside Sn. In our tests it moved some heavy elements' by next to nothing, and Bi's in Bi₂Se₃ by over half."], "structure": {"cell": {"a": 4.56, "c": 18.935}, "sites": [["Sr", "2a", 0, 0, 0], ["Sr", "2b", 0, 0, 0.25], ["Ga", "4f", "1/3", "2/3", 0.1607], ["Sn", "4f", "1/3", "2/3", 0.6164]], "relaxed_in": "r²SCAN", "starting_structure": "a measured one from the Crystallography Open Database"}, "values": {"sites": {"Sn": {"isomer_shift_mm_per_s": 1.92, "quadrupole_splitting_mm_per_s": 0.72, "Vzz_1e21_V_per_m2": -8.69, "asymmetry": 0, "Vzz_axis": "along c"}}}, "ground_state": {"method": "r²SCAN", "program": "dft", "energy_above_hull_meV_per_atom": 0, "magnetic_order": "none"}, "notes_on_the_results": {"notes": ["By Löwdin's projections, Sn's valence shell holds 1.25 s and 2.85 p electrons, of which the p orbital along the axis of Vzz holds 1.08 electrons, and the two across it 0.89 each on average. These counts move charge from anions to cations, so they compare only between sites with like neighbours, and to about 0.03 electron. In our tests an imbalance of under 0.2 electron followed the gradient poorly. In a few test crystals an s electron was worth about +3.6 mm/s of shift, and a p electron −0.4."]}, "run_times": {"this_property": ["r²SCAN single point with electric field gradients (12 atoms, 784 k-points): 11 s on 16 vCPUs (AMD EPYC).", "r²SCAN single point with electric field gradients (12 atoms, 363 k-points): 19 s on 4 vCPUs (AMD EPYC).", "r²SCAN single point (12 atoms, 363 k-points): 24 s on 4 vCPUs (AMD EPYC).", "Together these used 5.8 vCPU-minutes."]}}